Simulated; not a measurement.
{"formula": "Tl3TmY2S6", "space_group": "C2/m", "property": "electric field gradients and quadrupole couplings", "method": {"name": "r²SCAN+rVV10", "program": "our DFT code", "known_error": "In our tests on 74 crystals, 83 quadrupole couplings of various elements lay typically 10% from the measured ones, and within 25% four times in five, though small ones can be far off."}, "notes": ["The gradients are for atoms at rest. Vzz is the tensor's principal value of largest size. A coupling is the size of eQVzz/h, for the isotope's tabulated quadrupole moment Q (Stone, IAEA, INDC(NDS)-0833, 2021). A site's number counts its element's sites in the structure's order.", "Spin–orbit coupling is left out, which can move the gradients at and beside Tl. In our tests it moved some heavy elements' by next to nothing, and Bi's in Bi₂Se₃ by over half.", "We haven't compared a gradient at Tl1 and Tl2 with measurement, so the known error doesn't cover it.", "Any hyperfine field from the 4f moments of Tm is left out.", "The remaining notes are on the crystal's structure and ground state.", "Tm is calculated as trivalent, with its 4f electrons held in the core, so their moment and levels are left out. Its PAW file is pslibrary's, regenerated with an added f projector that was set by agreement with VASP.", "Tm's empty 4f level may really lie below the conduction band, and narrow the gap.", "The gap in r²SCAN+rVV10 is typically 20 to 30% too narrow, by our tests.", "With spin–orbit coupling a gap in r²SCAN+rVV10 is usually too narrow, so it needn't be nearer the real one than the gap without.", "The ground state's values with spin–orbit coupling are our DFT code's without it, plus the changes that VASP finds in r²SCAN, since our DFT code can't add it with our PAW files that hold 4f electrons in the core."], "caution": "The crystal's structure or ground state is in some doubt; see the notes after the results.", "values": {"sites": {"Tl1": {"Vzz_1e21_V_per_m2": -7.91, "asymmetry": 0.12}, "Tl2": {"Vzz_1e21_V_per_m2": -7.83, "asymmetry": 0.04}, "Tm": {"Vzz_1e21_V_per_m2": null}, "Y": {"Vzz_1e21_V_per_m2": 1.83, "asymmetry": 0.07}, "S1": {"Vzz_1e21_V_per_m2": 1.15, "asymmetry": 0.01, "Vzz_axis": "at 58° to its shortest bond (to Tm)", "isotope": "33S", "quadrupole_coupling_size_MHz": 1.93, "highest_NQR_line_MHz": 0.964}, "S2": {"Vzz_1e21_V_per_m2": 1.09, "asymmetry": 0.03, "Vzz_axis": "at 58° to its shortest bond (to Tm)", "isotope": "33S", "quadrupole_coupling_size_MHz": 1.82, "highest_NQR_line_MHz": 0.911}}}, "structure": {"cell": {"a": 6.879, "b": 11.915, "c": 7.804, "beta": 107.09}, "sites": [["Tl", "2a", 0, 0, 0], ["Tl", "4g", 0, 0.3327, 0], ["Tm", "2d", 0, 0.5, 0.5], ["Y", "4h", 0, 0.1667, 0.5], ["S", "4i", 0.2374, 0, 0.6996], ["S", "8j", 0.2309, 0.3354, 0.6987]], "relaxed_in": "r²SCAN+rVV10", "starting_structure": "a calculated one from the Alexandria database"}, "ground_state": {"method": "r²SCAN+rVV10", "program": "our DFT code", "energy_above_hull_meV_per_atom": 1, "magnetic_order_without_4f_moments": "none"}, "notes_on_the_results": {"notes": ["In 10²¹ V/m², Vzz comes out as +2.8 (asymmetry 0.14) at Tm. That isn't given as a value, since the 4f electrons are frozen as a round shell, which leaves out their own gradient.", "By Löwdin's projections, S1's p orbital along the axis of Vzz holds 1.56 electrons, and the two across it 1.60 each on average; S2's p orbital along the axis of Vzz holds 1.56 electrons, and the two across it 1.60 each on average. These counts move charge from anions to cations, so they compare only between sites with like neighbours, and to about 0.03 electron. In our tests an imbalance of under 0.2 electron followed the gradient poorly.", "The remaining notes are on the crystal's structure and ground state.", "The ground state's band edges weren't searched for again with spin–orbit coupling, so its gap with that may be too wide."]}, "run_times": {"this_property": ["Our DFT code, r²SCAN+rVV10 single point with electric field gradients (12 atoms, 180 k-points): 16 s on 16 vCPUs (Intel Xeon).", "Our DFT code, r²SCAN+rVV10 single point (12 atoms, 180 k-points): 38 s on 16 vCPUs (Intel Xeon).", "Together these used 14 vCPU-minutes."]}}